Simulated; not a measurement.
{"formula": "DyPtP", "space_group": "P-6m2", "property": "electric field gradients and quadrupole couplings", "method": {"name": "r²SCAN", "program": "our DFT code", "known_error": "In our tests on 74 crystals, 83 quadrupole couplings of various elements lay typically 10% from the measured ones, and within 25% four times in five, though small ones can be far off."}, "notes": ["The gradients are for atoms at rest. Vzz is the tensor's principal value of largest size.", "Spin–orbit coupling is left out, which can move the gradients at and beside Pt. In our tests it moved some heavy elements' by next to nothing, and Bi's in Bi₂Se₃ by over half.", "In our tests on five metals of lanthanides with 4f in the core, each relaxed in both codes, our DFT code's and VASP's gradients at atoms other than the lanthanide and Pt differed by up to a quarter, and small ones and their asymmetries by more.", "The remaining notes are on the crystal's structure and ground state.", "Dy is calculated as trivalent, with its 4f electrons held in the core, so their moment and levels are left out. Its PAW file is pslibrary's, regenerated with an added f projector that was set by agreement with VASP.", "The ground state's values with spin–orbit coupling are our DFT code's without it, plus the changes that VASP finds in r²SCAN, since our DFT code can't add it with our PAW files that hold 4f electrons in the core."], "caution": "The crystal's structure or ground state is in some doubt; see the notes after the results.", "values": {"sites": {"Dy": {"Vzz_1e21_V_per_m2": null}, "Pt": {"Vzz_1e21_V_per_m2": null}, "P": {"Vzz_1e21_V_per_m2": -4.37, "asymmetry": 0.0, "Vzz_axis": "along c"}}}, "structure": {"cell": {"a": 4.1, "c": 3.888}, "sites": [["Dy", "1a", 0, 0, 0], ["Pt", "1d", "1/3", "2/3", 0.5], ["P", "1f", "2/3", "1/3", 0.5]], "relaxed_in": "r²SCAN", "starting_structure": "a calculated one from the Materials Project"}, "ground_state": {"method": "r²SCAN", "program": "our DFT code", "energy_above_hull_meV_per_atom": 0, "magnetic_order_without_4f_moments": "none"}, "notes_on_the_results": {"notes": ["In 10²¹ V/m², Vzz comes out as +0.72 (asymmetry 0.00) at Dy. That isn't given as a value, since the 4f electrons are frozen as a round shell, which leaves out their own gradient.", "In 10²¹ V/m², Vzz comes out as +31.3 (asymmetry 0.00) at Pt. That isn't given as a value, since it's what is left of large parts that cancel, on which our codes have disagreed.", "By Löwdin's projections, P's p orbital along the axis of Vzz holds 1.41 electrons, and the two across it 1.24 each on average. These counts move charge from anions to cations, so they compare only between sites with like neighbours, and to about 0.03 electron. In our tests an imbalance of under 0.2 electron followed the gradient poorly.", "The remaining notes are on the crystal's structure and ground state.", "Only estimates put some other structures of this formula higher, so one may still be lower. They rest on stored DFT results in VASP's r²SCAN, shifted by a fit to the scale of our DFT code's r²SCAN. Only the shift depends on structures that a learned potential relaxed."]}, "run_times": {"this_property": ["Our DFT code, r²SCAN single point with electric field gradients (3 atoms, 21,141 k-points): 16 s on 16 vCPUs (AMD EPYC).", "Our DFT code, r²SCAN single point with electric field gradients (3 atoms, 8,400 k-points): 23 s on 4 vCPUs (AMD EPYC).", "Our DFT code, r²SCAN single point (3 atoms, 4,352 k-points): 18 s on 4 vCPUs (AMD EPYC).", "Together these used 7.0 vCPU-minutes."]}}